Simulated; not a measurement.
{"formula": "Ag5(AsO4)F2", "space_group": "Amm2", "property": "spin–orbit splittings at the band edges", "method": {"name": "r²SCAN with spin–orbit coupling", "program": "dft", "known_error": "In our tests on 11 semiconductors with no atom heavier than tellurium, r²SCAN's split-off energies were typically 5% under the measured ones (in Carrier and Wei, arXiv:cond-mat/0403409), while its gaps are usually too narrow, and its spin splittings have had only one test against measurement (Sakano et al., arXiv:1205.3005)."}, "notes": ["The bands, and so the gap, were made self-consistent with spin–orbit coupling, with no atom moved.", "Coordinates of k are in the reciprocal axes of the conventional cell.", "The remaining notes are on the crystal's structure and ground state.", "r²SCAN puts Cu's and Ag's filled d levels too high, so such a compound's gap is typically 0.8 to 1.5 eV too narrow, and can close."], "values": {"r²SCAN_gap_without_the_coupling_eV": 0.09, "r²SCAN_gap_with_the_coupling_eV": 0.07, "valence_top_at": "near k = (0.5, 0, 0.61)", "conduction_bottom_at": "Γ", "valence_spin_splitting_meV": 0, "conduction_spin_splitting_meV": 0, "conduction_spin_splitting_coefficient_α_eV_Å": "under 0.05"}, "structure": {"cell": {"a": 6.999, "b": 8.876, "c": 5.589}, "sites": [["Ag", "2a", 0, 0, 0], ["Ag", "8f", 0.2524, 0.1676, 0.3994], ["As", "2b", 0.5, 0, 0.8868], ["O", "4c", 0.3073, 0, 0.0715], ["O", "4e", 0.5, 0.1576, 0.7152], ["F", "4d", 0, 0.1876, 0.6691]], "relaxed_in": "r²SCAN", "starting_structure": "a calculated one from the Alexandria database"}, "ground_state": {"method": "r²SCAN", "program": "dft", "energy_above_hull_meV_per_atom": 24, "magnetic_order": "none"}, "notes_on_the_results": {"notes": ["Without the coupling, neither edge is a threefold level that lies clear of the other bands, so no split-off energy is given.", "Spins at the valence edge: the band's two branches lie within 1 meV of each other. The edge is a valley away from the k-points at which time reversal makes them meet, so it has no linear coefficient.", "Spins at the conduction edge: the band's two branches lie within 1 meV of each other. Near Γ they have no splitting that is linear in k, or one with a coefficient under 0.05 eV Å. The fit gives about 0.043, which is too small to be resolved here."]}, "run_times": {"this_property": ["r²SCAN+SOC single point with band energies (12 atoms, 144 k-points, with a search for the band edges over many further k-points): 40 s on 16 vCPUs (AMD EPYC)."]}}